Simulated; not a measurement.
{"formula": "Ba2CaO2F2", "space_group": "I4/mmm", "property": "surface energy and band edges", "of": {"face": "(1 0 1)", "terminations": ["CaO, with F at 0.76 Å beneath it as cut", "F, with Ba at 0.82 Å beneath it as cut"]}, "method": {"name": "r²SCAN on a slab, with HSE06 for the band edges that are marked so", "program": "dft", "known_error": "In our tests on ten faces, ionisation energies were on average 0.4 eV off in HSE06 and 0.8 in r²SCAN, and up to 1.1 and 1.7 too low (MgO), and seven faces' affinities 0.3 and 0.4 eV off on average, and up to 0.9 and 1.2; the surface energy is untested."}, "notes": ["The band edges are the crystal's own, and leave out the face's states in the gap, which either side may hold.", "The cut breaks 12.8 Ba–F (3.23 Å), 6.4 Ba–O (2.78 Å), 3.2 Ca–F (2.39 Å) and 3.2 Ca–O (2.22 Å) bonds per nm², for the two new faces together.", "The slab's two sides differ, so its energy and stress are their means, and any pair of numbers is in the order of the terminations.", "The slab is bare and stoichiometric. A learned potential (PET-OMat) chose its cut and starting positions, from which r²SCAN relaxed it, with its middle held. A reconstruction may have been missed.", "The remaining notes are on the crystal's structure and ground state.", "The gap in r²SCAN is typically 20 to 30% too narrow, by our tests."], "caution": "Some of these results are doubtful; see the notes after them.", "structure": {"cell": {"a": 4.445, "c": 13.334}, "sites": [["Ba", "4e", 0, 0, 0.3749], ["Ca", "2a", 0, 0, 0], ["O", "4c", 0, 0.5, 0], ["F", "4e", 0, 0, 0.1795]], "relaxed_in": "r²SCAN", "starting_structure": "a calculated one from the Alexandria database", "slab": {"atoms": 42, "thickness_A": 25.3, "surface_cell": {"a": 4.45, "b": 7.37, "gamma": 107.5}}}, "values": {"mean_surface_energy_J_per_m2": null, "ionisation_energy_eV": [3.86, 3.49], "electron_affinity_eV": [0.58, 0.21], "ionisation_energy_hse06_eV": [4.55, 4.2], "electron_affinity_hse06_eV": [0.27, -0.08], "filled_surface_states_above_valence_top_eV": 0.19, "mean_tensile_surface_stress_averaged_over_directions_N_per_m": 0.3, "outer_atoms_move_out_from_slab_middle_A": [{"Ca": -0.16, "O": -0.16}, {"F": -1.13}]}, "ground_state": {"method": "r²SCAN", "program": "dft", "energy_above_hull_meV_per_atom": 96, "magnetic_order": "none"}, "notes_on_the_results": {"notes": ["Relaxed in a learned potential, the crystal would itself distort in this face's cell. That may have lowered the surface energy by up to 0.07 J/m², so it isn't given as a value. The slab's free planes may have distorted too, so its other values are less sure.", "Relaxing moves F atoms by up to 1.1 Å, so the values are of a face that has rearranged, and may no longer end as it was cut.", "Another cut of this face, which the learned potential puts about as low or lower, wasn't calculated to the end or failed a check."]}, "run_times": {"this_property": ["The learned potential PET-OMat, first guess at the structure, which DFT may not use (7 atoms): 9 s on 4 vCPUs (AMD EPYC).", "The learned potential PET-OMat, screening and relaxations of candidate slabs, 3 runs (at most 128 atoms): from 64 s (1 face) to 5.1 min (12 faces) on 16 vCPUs, summing to 7.4 min.", "r²SCAN relaxation in a fixed cell, 2 runs (16 k-points, cell with vacuum): 21 s (14 atoms, 4 steps) and 25 s (21 atoms, 2 steps) on 4 vCPUs (Intel Xeon).", "r²SCAN relaxation in a fixed cell, 8 runs (cell with vacuum): from 12 s (28 atoms, 16 k-points, 6 steps) to 98 s (84 atoms, 4 k-points, 8 steps) on 16 vCPUs, summing to 6.5 min.", "r²SCAN single point, 11 runs: from 10 s (7 atoms, 100 k-points) to 77 s (28 atoms, 15 k-points, cell with vacuum) on 4 vCPUs (Intel Xeon), summing to 4.8 min.", "r²SCAN single point, 10 runs (cell with vacuum): from 16 s (42 atoms, 15 k-points) to 63 s (84 atoms, 9 k-points) on 16 vCPUs, summing to 5.2 min.", "r²SCAN single point with band energies, 5 runs (cell with vacuum): from 7 s (21 atoms, 25 k-points, bands at 23 k-points) to 3.0 min (84 atoms, 9 k-points, bands at 17 k-points) on 16 vCPUs, summing to 7.4 min.", "r²SCAN single point with band energies (7 atoms, 75 k-points, bands at 1 k-point): 7 s on 4 vCPUs (Intel Xeon).", "HSE06 single point with band energies (7 atoms, 75 k-points, bands at 1 k-point): 15 s on 16 vCPUs (Intel Xeon).", "HSE06 single point, 4 runs (cell with vacuum): from 17 s (14 atoms, 9 k-points) to 98 s (56 atoms, 4 k-points) on 16 vCPUs, summing to 2.8 min.", "Together these used 8.3 vCPU-hours.", "These runs were for 5 cuts of its faces together."]}}